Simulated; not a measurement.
{"formula": "Zr2Bi", "space_group": "C2/m", "property": "Bader charges", "method": {"name": "r²SCAN, with Bader's analysis of the density", "program": "our DFT code", "known_error": "In our tests on over 100 crystals, our DFT code's and VASP's mean charges of an element differed by 0.01 e in the median, and by about 0.3 e at most, in perchlorates, where our DFT code's match a calculation with all the electrons."}, "notes": ["Sites are numbered by element in the order of the structure's list, and are given only where an element's atoms differ by 0.05 e or more.", "A Bader charge is not an oxidation state: in a salt it's usually smaller, and in an alloy it also counts how the atoms share the space.", "Our own script averages the atoms' charges, and gives any maximum of the density on a bond between two like atoms of a non-metal or metalloid to those atoms.", "Electrons between the atoms, as in an electride, count as an atom's unless the density has a maximum there.", "The values leave out spin–orbit coupling."], "structure": {"cell": {"a": 11.096, "b": 3.877, "c": 7.504, "beta": 114.86}, "sites": [["Zr", "4i", 0.0227, 0, 0.2858], ["Zr", "4i", 0.3486, 0, 0.9501], ["Bi", "4i", 0.3288, 0, 0.3592]], "relaxed_in": "r²SCAN", "starting_structure": "a calculated one from the Alexandria database"}, "values": {"mean_charges_e": {"Zr": 0.64, "Bi": -1.29}, "charges_of_unlike_sites_e": {"Zr1": 0.79, "Zr2": 0.5}, "mean_basin_volumes_Å3": {"Zr": 20.6, "Bi": 31.9}}, "ground_state": {"method": "r²SCAN", "program": "our DFT code", "energy_above_hull_meV_per_atom": 49, "magnetic_order": "none"}, "notes_on_the_results": {"notes": ["The remaining notes are on the crystal's structure and ground state.", "The crystal lies 49 meV per atom above another structure of this formula, one built by analogy with a form of Zr₂Sb, in space group I4/mmm."]}, "run_times": {"this_property": ["Our DFT code, r²SCAN single point with Bader charges (6 atoms, 735 k-points): 8 s on 16 vCPUs (AMD EPYC)."]}}